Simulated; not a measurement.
{"material": "Hf0.5Zr0.5O2 with Al on 3.12% of the cation sites and F on 1.56% of the anion sites, stress-free", "series": ["Fluorite oxides with 1 Al on cation sites and 1 F on anion sites, in a cell of 32 formula units, stress-free: the host changes", "Hf0.5Zr0.5O2 with 1 X on cation sites and 1 F on anion sites, in a cell of 32 formula units, stress-free: the element X changes", "Hf0.5Zr0.5O2 with 1 Al on cation sites and 1 X on anion sites, in a cell of 32 formula units, stress-free: the element X changes", "Hf0.5Zr0.5O2 with n Al on cation sites and n F on anion sites, in a cell of 32 formula units, stress-free: the number n changes"], "method": "Plane-wave PAW DFT in our DFT code, with static nuclei, in a neutral periodic cell of 32 formula units, Zr16Hf15AlO63F. Structures were searched with the learned potential PET-MAD, which also proposed the steps, and relaxed on r²SCAN+rVV10's forces at the k-point (¼, ¼, ¼). Values in r²SCAN, PBEsol and LDA are each relaxed again in that functional, on its own lattice, and HSE06's are single points on the r²SCAN+rVV10 structures. Energies, gaps and charges are taken on four k-points that include Γ, after a search for lower electronic states, which also tries spin in the main method, and in the others if the gap is narrow. A gap is between the last filled and the first empty level there, a defect's included. The smooth cutoff is centred at 570 eV, or 510 eV in HSE06. The cell's edges are free and its angles held. The polar phase's long axis is a, its polar and spacer layers alternate along b, and its polar axis is c. Space groups are those of the pure oxides. The starting state was tested for a plateau by relaxing its atoms further, towards 0.001 eV/Å, and then its cell if they moved, and any fall of over 0.5 meV per formula unit was kept. The reversed states and any minimum on a route weren't tested so. The cations are in one fixed quasi-random arrangement. Coordinations are Hoppe's effective ones, with their weighted bond lengths. The dopants' and vacancies' sites aren't searched again in the reversed state, so it can differ in energy. Uniform reversal is a climbing elastic band on which the rows of anions along c are held in step, as is the ions' net shift along a and b. The atoms are otherwise free. A barrier is its top over the starting state. That top wasn't tested for a second unstable direction, so a lower way may lie beside it. The polarisation is half the charge that a reversal moves along c, by Berry phases. Those phases, and the images' and the reversed state's energies, are at (¼, ¼, ¼). The steepest slope is the field along c at which the band's own path would run downhill throughout. Nothing is relaxed in a field, so it only estimates the intrinsic coercive field. Real films switch by nuclei and moving walls, at lower fields. The free path holds no atoms, and its barrier depends on the cell's size. It was searched with PET-MAD, on which its way between the saddles rests. The other methods have only the saddle that is highest in the main one.", "known_errors": ["The checks against measurements give mean differences, for r²SCAN+rVV10 unless another method is named. Our marks were set beforehand. A value's is in brackets, and changes between compositions or stresses have to be within 50% of their size, with 80% going the right way.", "The polarisation by the tetragonal route, against spontaneous ones inferred from Y-doped HfO2 films: 12% off on 3 values (mark 20%). This met our marks.", "That polarisation, against √3 times the remanent one of (111) HfO2 films with Ce, Y or Zr: 2.1 times as large on 5 values (mark 20%); the changes are 46% off; 2 of 2 go the right way. This missed our marks. A remanent value counts only the part of a film that is polar and switches.", "The steepest slope of a uniform reversal's energy against its polarisation, on the route where it's least, against the coercive fields along c of (111) HfO2 films with Ce, Y or Zr: 7.7 times as large on 5 values (mark 50%). This missed our marks. Films switch by nuclei and moving walls.", "Barriers have no measured values. Other dopants weren't checked, nor the effects of vacancies or strain.", "VASP's r²SCAN+rVV10 differs by 4% on 22 barriers (of 74 meV per formula unit on average).", "In undoped crystals, on 24 barriers (of 106 meV per formula unit on average), the differences from the RPA are 5% for r²SCAN+rVV10, 7% for r²SCAN, 5% for PBEsol, 9% for LDA and 12% for HSE06.", "The free path is searched twice, the second time harder, and the lower sound one is kept. ", "Our DFT code warns that the Berry phases' mesh is coarse, but 2×2×4 k-points changed 15 polarisations by 0.3% at most.", "Another quasi-random arrangement of the dopants changed 48 uniform barriers by 11% on average, and 37 meV per formula unit at most."], "doubts": ["Some of these results are doubtful; see the notes after them."], "starting_state": {"r²SCAN+rVV10": {"a_b_c_A": [5.255, 5.029, 5.061], "volume_per_cation_site_A3": 33.44, "by_element": {"Al": {"coordination": 6.0, "bond_A": 1.946, "bader_charge_e": 2.6}, "Hf": {"coordination": 6.7, "bond_A": 2.128, "bader_charge_e": 2.73}, "Zr": {"coordination": 6.7, "bond_A": 2.142, "bader_charge_e": 2.69}, "O": {"coordination": 3.4, "bond_A": 2.127, "bader_charge_e": -1.36}, "F": {"coordination": 1.8, "bond_A": 2.068, "bader_charge_e": -0.88}}, "mean_anion_shifts_from_fluorite_A": {"tetragonal_along_a": 0.364, "polar_along_c": 0.27, "antipolar_along_c": 0.281}}, "gap_eV": {"r²SCAN+rVV10": 4.6, "HSE06": 5.74}}, "uniform_reversal": {"by the tetragonal structure": {"motion": "The threefold oxygens go back through their fluorite sites, and the same layers end polar.", "barrier_meV_per_formula_unit": {"r²SCAN+rVV10": 52.3, "PBEsol": 50.8, "LDA": 49.3, "HSE06": 49.3}, "polarisation_uC_per_cm2": {"r²SCAN+rVV10": 49.9, "r²SCAN": 47.8, "PBEsol": 50.8, "LDA": 53.4}, "steepest_slope_as_a_field_there_and_back_MV_per_cm": {"r²SCAN+rVV10": [13.3, 15.7], "PBEsol": [12.8, 15.5], "LDA": [13.5, 14.9]}, "reversed_state's_energy_meV_per_formula_unit": {"r²SCAN+rVV10": 11.1, "r²SCAN": 11.7, "PBEsol": 9.7, "LDA": 9.0}, "no_field": "In r²SCAN the band takes another way, or is too irregular for one.", "r²SCAN+rVV10": {"tetragonal_minimum": "yes", "anions'_mean_travel_against_the_cations_A": 0.542, "effective_charge_of_an_anion_over_that_travel_e": -1.92, "images": {"charge_switched_uC_per_cm2": [0.0, 6.5, 13.0, 20.4, 29.2, 37.7, 49.5, 62.4, 74.0, 81.8, 89.1, 93.9, 99.8], "energy_meV_per_formula_unit": [0.0, 7.4, 24.4, 40.8, 47.2, 43.8, 39.0, 45.4, 52.4, 47.5, 34.9, 19.0, 11.1], "largest_force_left_eV_per_A": 0.07}}, "top": {"r²SCAN+rVV10": {"a_b_c_A": [5.229, 5.064, 5.068], "volume_per_cation_site_A3": 33.55, "by_element": {"Al": {"coordination": 4.4, "bond_A": 1.856, "bader_charge_e": 2.6}, "Hf": {"coordination": 6.3, "bond_A": 2.119, "bader_charge_e": 2.73}, "Zr": {"coordination": 6.4, "bond_A": 2.136, "bader_charge_e": 2.7}, "O": {"coordination": 3.1, "bond_A": 2.115, "bader_charge_e": -1.36}, "F": {"coordination": 2.4, "bond_A": 2.166, "bader_charge_e": -0.87}}, "mean_anion_shifts_from_fluorite_A": {"tetragonal_along_a": 0.317, "polar_along_c": -0.126, "antipolar_along_c": -0.092}}, "gap_eV": {"r²SCAN+rVV10": 4.74, "HSE06": 5.9}}}, "with the layers changing roles": {"motion": "The spacer layers turn polar as the polar ones turn into spacers. Halfway is the Pbcn structure, or the tetragonal one where the antipolar shift vanishes.", "barrier_meV_per_formula_unit": {"r²SCAN+rVV10": 85.2, "r²SCAN": 59.8, "PBEsol": 85.3, "LDA": 129.4, "HSE06": 46.9}, "HSE06_along_the_band": {"about": "The r²SCAN+rVV10 top is image 8, where the start is 0. HSE06 was run on each inner image whose r²SCAN+rVV10 energy over the start is positive and exceeds 80% of HSE06's at that top, and its highest counts as its top. Its own path wasn't relaxed.", "energy_by_image_meV_per_formula_unit": {"2": 28.1, "3": 41.8, "4": 36.7, "5": 23.2, "6": 13.1, "7": 24.4, "8": 41.5, "9": 46.9, "10": 37.4}}, "another_way": "In r²SCAN+rVV10 this band keeps an antipolar shift halfway, as the Pbcn structure does. A second band to the same state, begun by the tetragonal structure, has a barrier of 57.7 meV per formula unit. So this route's other values aren't for the lowest way to that state.", "polarisation_uC_per_cm2": {"r²SCAN+rVV10": 49.6, "r²SCAN": 47.4, "PBEsol": 50.4, "LDA": 53.1}, "steepest_slope_as_a_field_there_and_back_MV_per_cm": {"r²SCAN+rVV10": [15.5, 13.3], "r²SCAN": [12.4, 10.3], "PBEsol": [15.2, 13.2], "LDA": [20.4, 17.6]}, "reversed_state's_energy_meV_per_formula_unit": {"r²SCAN+rVV10": 15.3, "r²SCAN": 14.5, "PBEsol": 15.2, "LDA": 16.2}, "antipolar_shift_near_halfway_A": {"r²SCAN+rVV10": 0.38, "r²SCAN": 0.39, "PBEsol": 0.38, "LDA": 0.36}, "r²SCAN+rVV10": {"anions'_mean_travel_against_the_cations_A": 0.533, "effective_charge_of_an_anion_over_that_travel_e": -1.94, "images": {"charge_switched_uC_per_cm2": [0.0, 10.2, 21.0, 30.9, 40.0, 45.4, 49.3, 53.6, 60.5, 68.1, 77.8, 88.8, 99.1], "energy_meV_per_formula_unit": [0.0, 14.0, 47.1, 74.0, 82.9, 79.8, 77.2, 80.5, 85.4, 79.4, 57.2, 27.9, 15.3], "largest_force_left_eV_per_A": 0.05}}, "top": {"r²SCAN+rVV10": {"a_b_c_A": [5.532, 5.003, 5.132], "volume_per_cation_site_A3": 35.51, "by_element": {"Al": {"coordination": 5.8, "bond_A": 1.93, "bader_charge_e": 2.61}, "Hf": {"coordination": 5.7, "bond_A": 2.081, "bader_charge_e": 2.73}, "Zr": {"coordination": 5.7, "bond_A": 2.096, "bader_charge_e": 2.7}, "O": {"coordination": 2.9, "bond_A": 2.081, "bader_charge_e": -1.36}, "F": {"coordination": 2.5, "bond_A": 2.156, "bader_charge_e": -0.86}}, "mean_anion_shifts_from_fluorite_A": {"tetragonal_along_a": 0.493, "polar_along_c": -0.063, "antipolar_along_c": 0.312}}, "gap_eV": {"r²SCAN+rVV10": 5.08, "HSE06": 6.23}}}, "across the cation planes": {"motion": "The threefold oxygens go on through a plane of cations, by the Pbcm structure. That moves charge the opposite way to the other two routes.", "barrier_meV_per_formula_unit": {"r²SCAN+rVV10": 141.2, "r²SCAN": 155.3, "PBEsol": 144.1, "LDA": 139.2, "HSE06": 174.0}, "polarisation_uC_per_cm2": {"r²SCAN+rVV10": 69.4, "r²SCAN": 70.8, "PBEsol": 69.0, "LDA": 68.5}, "steepest_slope_as_a_field_there_and_back_MV_per_cm": {"r²SCAN+rVV10": [13.5, 13.4], "r²SCAN": [14.4, 14.4], "PBEsol": [14.1, 14.0], "LDA": [14.0]}, "reversed_state's_energy_meV_per_formula_unit": {"r²SCAN+rVV10": 1.2, "r²SCAN": 1.1, "PBEsol": 0.8, "LDA": 0.9}, "r²SCAN+rVV10": {"anions'_mean_travel_against_the_cations_A": 0.725, "effective_charge_of_an_anion_over_that_travel_e": -2.0, "images": {"charge_switched_uC_per_cm2": [0.0, 8.2, 18.4, 31.8, 49.1, 69.4, 89.6, 106.5, 119.8, 130.3, 138.9], "energy_meV_per_formula_unit": [0.0, 9.4, 37.0, 73.2, 117.8, 141.2, 118.3, 75.2, 39.7, 11.0, 1.2], "largest_force_left_eV_per_A": 0.03}}, "top": {"r²SCAN+rVV10": {"a_b_c_A": [5.263, 4.979, 4.969], "volume_per_cation_site_A3": 32.55, "by_element": {"Al": {"coordination": 6.0, "bond_A": 1.952, "bader_charge_e": 2.61}, "Hf": {"coordination": 6.2, "bond_A": 2.111, "bader_charge_e": 2.72}, "Zr": {"coordination": 6.1, "bond_A": 2.126, "bader_charge_e": 2.68}, "O": {"coordination": 3.1, "bond_A": 2.1, "bader_charge_e": -1.35}, "F": {"coordination": 1.7, "bond_A": 2.03, "bader_charge_e": -0.87}}, "mean_anion_shifts_from_fluorite_A": {"tetragonal_along_a": 0.365, "polar_along_c": 0.622, "antipolar_along_c": 0.622}}, "gap_eV": {"r²SCAN+rVV10": 4.66, "HSE06": 5.68}}}}, "easiest_uniform_route": {"r²SCAN+rVV10": "by the tetragonal structure", "PBEsol": "by the tetragonal structure", "LDA": "by the tetragonal structure", "HSE06": "with the layers changing roles", "note": "r²SCAN+rVV10 counts the second band with the layers changing roles. The other methods have only the first bands."}, "lowest_free_path_found": {"search": "PET-MAD relaxed 14 paths, towards 3 reversed states. The one that was kept, by its r²SCAN+rVV10 top, began as the route by the tetragonal structure, taken as a moving front. It has 2 high summits in PET-MAD, of which r²SCAN+rVV10 refined 1. No path began from the second, lower band with the layers changing roles, which might have led to a lower one.", "barrier_meV_per_formula_unit": {"r²SCAN+rVV10": 46.4, "r²SCAN": 45.4, "PBEsol": 45.4, "LDA": 42.0, "HSE06": 44.5}, "r²SCAN+rVV10": {"barrier_eV_per_cell": 1.48, "barrier_over_the_lowest_uniform_one": 0.89, "rows_of_oxygen_at_the_top": {"under a fifth of the way": 0, "on their way": 8, "over four fifths of the way": 0}}, "top": {"r²SCAN+rVV10": {"a_b_c_A": [5.219, 5.063, 5.069], "volume_per_cation_site_A3": 33.49, "by_element": {"Al": {"coordination": 4.7, "bond_A": 1.848, "bader_charge_e": 2.6}, "Hf": {"coordination": 6.3, "bond_A": 2.119, "bader_charge_e": 2.73}, "Zr": {"coordination": 6.4, "bond_A": 2.14, "bader_charge_e": 2.7}, "O": {"coordination": 3.1, "bond_A": 2.118, "bader_charge_e": -1.36}, "F": {"coordination": 1.3, "bond_A": 1.955, "bader_charge_e": -0.88}}, "mean_anion_shifts_from_fluorite_A": {"tetragonal_along_a": 0.309, "polar_along_c": -0.103, "antipolar_along_c": -0.069}}, "gap_eV": {"r²SCAN+rVV10": 4.76, "HSE06": 5.93}}}, "changes": {"from": "Hf0.5Zr0.5O2, stress-free", "the barrier to uniform reversal by the tetragonal structure, in meV per formula unit": {"r²SCAN+rVV10": -9.9, "PBEsol": -8.4, "LDA": -7.6, "HSE06": -10.1, "methods_agree_on_the_sign": "yes among these, but there is no value in r²SCAN"}, "the barrier to uniform reversal with the layers changing roles, in meV per formula unit": {"r²SCAN+rVV10": -13.1, "r²SCAN": -10.3, "PBEsol": -12.0, "LDA": -15.3, "HSE06": -7.4, "methods_agree_on_the_sign": "yes"}, "the barrier to uniform reversal across the cation planes, in meV per formula unit": {"r²SCAN+rVV10": -7.0, "r²SCAN": -6.5, "PBEsol": -8.3, "LDA": -9.1, "HSE06": -7.5, "methods_agree_on_the_sign": "yes"}, "the barrier on the lowest free path found, in meV per formula unit": {"methods_agree_on_the_sign": "yes", "note": "The two paths lead to different reversed states, by different routes, which the methods can rank differently."}, "the polarisation that reverses by the tetragonal structure, in μC/cm²": {"r²SCAN+rVV10": -3.9, "r²SCAN": -4.2, "PBEsol": -3.7, "LDA": -3.3, "methods_agree_on_the_sign": "yes"}, "the polarisation that reverses across the cation planes, in μC/cm²": {"r²SCAN+rVV10": 2.1, "r²SCAN": 2.3, "PBEsol": 2.0, "LDA": 1.8, "methods_agree_on_the_sign": "yes"}}, "r²SCAN+rVV10_structure_at_the_top_by_the_tetragonal_structure": {"cell_A": [[10.457, 0.0, 0.0], [0.0, 10.129, 0.0], [0.0, 0.0, 10.136]], "fractional_positions": {"Al": "0.0200 0.0179 0.0404", "Hf": "0.9886 0.0056 0.5265; 0.0064 0.2405 0.7821; 0.9907 0.5016 0.5228; 0.9999 0.7542 0.2631; 0.2352 0.2478 0.5294; 0.2365 0.7485 0.5231; 0.5057 0.2503 0.2795; 0.5043 0.2500 0.7754; 0.4900 0.5049 0.0294; 0.4898 0.5046 0.5268; 0.5061 0.7447 0.2808; 0.7505 0.0125 0.7727; 0.7400 0.2432 0.0225; 0.7426 0.2482 0.5231; 0.7371 0.7414 0.0305", "Zr": "0.0005 0.2430 0.2690; 0.9945 0.5003 0.0247; 0.0107 0.7449 0.7728; 0.2567 0.0062 0.2786; 0.2579 0.0022 0.7758; 0.2464 0.2484 0.0272; 0.2508 0.5061 0.2780; 0.2555 0.5037 0.7779; 0.2432 0.7507 0.0260; 0.4934 0.0045 0.0285; 0.4914 0.0053 0.5255; 0.5082 0.7467 0.7746; 0.7572 0.9956 0.2701; 0.7568 0.4983 0.2754; 0.7575 0.5062 0.7756; 0.7467 0.7491 0.5267", "O": "0.1477 0.1220 0.1520; 0.1008 0.1175 0.4023; 0.1413 0.1189 0.6558; 0.0989 0.1088 0.9098; 0.0916 0.3655 0.1309; 0.1596 0.3621 0.3807; 0.0811 0.3596 0.6290; 0.1612 0.3541 0.8757; 0.1425 0.6270 0.1503; 0.0982 0.6203 0.3983; 0.1439 0.6204 0.6503; 0.1051 0.6123 0.8980; 0.0823 0.8716 0.1164; 0.1607 0.8586 0.3699; 0.0870 0.8629 0.6228; 0.1702 0.8490 0.8647; 0.3985 0.1397 0.1486; 0.3511 0.1398 0.3998; 0.3932 0.1365 0.6487; 0.3530 0.1334 0.8982; 0.3367 0.3967 0.1289; 0.4117 0.3951 0.3777; 0.3337 0.3910 0.6282; 0.4106 0.3883 0.8825; 0.3949 0.6406 0.1470; 0.3513 0.6382 0.3973; 0.3947 0.6358 0.6471; 0.3551 0.6326 0.8986; 0.3345 0.8980 0.1251; 0.4120 0.8928 0.3763; 0.3366 0.8903 0.6253; 0.4178 0.8901 0.8790; 0.6487 0.1135 0.1441; 0.6013 0.1179 0.3960; 0.6436 0.1223 0.6460; 0.6006 0.1189 0.8944; 0.5874 0.3602 0.1294; 0.6592 0.3602 0.3799; 0.5841 0.3647 0.6302; 0.6620 0.3640 0.8804; 0.6408 0.6123 0.1504; 0.6018 0.6161 0.4007; 0.6459 0.6225 0.6493; 0.6042 0.6187 0.9007; 0.5866 0.8597 0.1321; 0.6592 0.8611 0.3828; 0.5913 0.8697 0.6350; 0.6755 0.8666 0.8850; 0.9049 0.1103 0.1380; 0.8502 0.1330 0.3922; 0.8929 0.1382 0.6429; 0.8469 0.1475 0.8843; 0.8429 0.3694 0.1350; 0.9105 0.3858 0.3795; 0.8299 0.3963 0.6221; 0.9140 0.3976 0.8728; 0.8930 0.6176 0.1489; 0.8499 0.6318 0.3967; 0.8983 0.6338 0.6461; 0.8568 0.6497 0.8949; 0.8386 0.8588 0.1482; 0.9100 0.8864 0.3866; 0.8429 0.8883 0.6426", "F": "0.9326 0.9122 0.8933"}}, "notes_on_the_results": {"doubts": ["In r²SCAN the band by the tetragonal structure settled on another way than in r²SCAN+rVV10, so its top (54.7 meV per formula unit) isn't counted as this route's barrier.", "In LDA the band with the layers changing roles turns sharply at its highest image, which thus wasn't climbing when the band ended. So that barrier is only that image's height, and may be no saddle's."]}, "run_times": ["tighter r²SCAN+rVV10 relaxations of the phases in our DFT code, 5 runs (96 atoms): 49 to 421 s each on 8 vCPUs (AMD EPYC, Intel Xeon).", "one route's r²SCAN+rVV10 relaxations and elastic bands in our DFT code, with starts and steps from PET-MAD, 4 runs (96 atoms): 806 to 2,168 s each on 8 vCPUs (Intel Xeon).", "a search for paths with PET-MAD, and its r²SCAN+rVV10 saddles in our DFT code, 2 runs (96 atoms): 1,054 to 2,552 s each on 16 vCPUs (Intel Xeon).", "r²SCAN+rVV10 single points in our DFT code, with a search for lower electronic states and Bader charges (96 atoms): 2,483 s on 8 vCPUs (Intel Xeon).", "the phases, bands and saddle relaxed again in r²SCAN, in our DFT code, with steps from PET-MAD (96 atoms): 1,916 s on 8 vCPUs (AMD EPYC).", "tighter r²SCAN relaxations of the phases in our DFT code (96 atoms): 343 s on 8 vCPUs (Intel Xeon).", "r²SCAN single points in our DFT code, with a search for lower electronic states (96 atoms): 1,309 s on 8 vCPUs (Intel Xeon).", "the phases, bands and saddle relaxed again in PBEsol, in our DFT code, with steps from PET-MAD (96 atoms): 5,114 s on 8 vCPUs (Intel Xeon).", "tighter PBEsol relaxations of the phases in our DFT code (96 atoms): 250 s on 8 vCPUs (Intel Xeon).", "PBEsol single points in our DFT code, with a search for lower electronic states (96 atoms): 319 s on 8 vCPUs (Intel Xeon).", "the phases, bands and saddle relaxed again in LDA, in our DFT code, with steps from PET-MAD (96 atoms): 6,283 s on 8 vCPUs (Intel Xeon).", "tighter LDA relaxations of the phases in our DFT code (96 atoms): 444 s on 8 vCPUs (Intel Xeon).", "LDA single points in our DFT code, with a search for lower electronic states (96 atoms): 650 s on 8 vCPUs (Intel Xeon).", "HSE06 single points in our DFT code, with a search for lower electronic states (96 atoms): 3,570 s on 16 vCPUs (AMD EPYC).", "r²SCAN+rVV10 single points in our DFT code, with a search for lower electronic states and Berry phases (96 atoms): 2,256 s on 8 vCPUs (Intel Xeon).", "r²SCAN single points in our DFT code, with a search for lower electronic states and Berry phases (96 atoms): 2,898 s on 8 vCPUs (Intel Xeon).", "PBEsol single points in our DFT code, with a search for lower electronic states and Berry phases (96 atoms): 774 s on 8 vCPUs (Intel Xeon).", "LDA single points in our DFT code, with a search for lower electronic states and Berry phases (96 atoms): 781 s on 8 vCPUs (Intel Xeon).", "r²SCAN+rVV10 single points in our DFT code, with a search for lower electronic states (96 atoms): 515 s on 8 vCPUs (Intel Xeon).", "HSE06 single points in our DFT code, with a search for lower electronic states (96 atoms): 79 s on one H100."]}